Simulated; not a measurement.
{"formula": "Tl2TiGe3O9", "space_group": "P6_3/m", "property": "lattice thermal conductivity", "of": {"temperature_K": 600}, "method": {"name": "the phonons' Boltzmann equation by relaxation times, with three-phonon and isotope scattering, and wave-like tunnelling between branches, on forces from r²SCAN", "program": "The DFT code and phono3py 4.13, with our own scripts for the force constants", "known_error": "In our tests near 300 K, some in PBEsol, crystals that were too anharmonic for this method or had imaginary modes came out at 0.3 to 4 times the measured value."}, "notes": ["An element's sites are numbered in the order in which the structure lists them.", "Wavevectors q are in the reciprocal axes of the conventional cell.", "The vibrations are calculated without spin–orbit coupling, which can shift them with such heavy atoms.", "The remaining notes are on the crystal's structure and ground state.", "In a wide-gap oxide of Ti, V, Nb, Ta, Mo or W, the gap in r²SCAN is typically 0 to 15% below the measured edge of absorption, by our tests."], "caution": "Some of these results are doubtful; see the notes after them.", "structure": {"cell": {"a": 6.991, "c": 10.364}, "sites": [["Tl", "4f", "1/3", "2/3", 0.0553], ["Ti", "2b", 0, 0, 0], ["Ge", "6h", 0.3669, 0.1221, 0.25], ["O", "6h", 0.476, 0.4108, 0.25], ["O", "12i", 0.0027, 0.7716, 0.6078]], "relaxed_in": "r²SCAN", "starting_structure": "a measured one from the Crystallography Open Database"}, "values": {"conductivity_W_per_m_K": null}, "ground_state": {"method": "r²SCAN", "program": "dft", "energy_above_hull_meV_per_atom": 2, "magnetic_order": "none"}, "notes_on_the_results": {"notes": ["The conductivity isn't settled, since the fitted force constants give imaginary phonons, among them one of 5i cm⁻¹ at q = (3/7, 1/7, 0) (in the Brillouin zone of P6_3/m), with 63% of its kinetic energy on Tl and 27% on O (20% on O2), which may be the fit's error or a real instability.", "With the imaginary modes simply left out, phono3py gives 0.94 W/(m K) at 600 K, as a mean over directions, with principal values from 0.80 to 1.2. That is by relaxation times and tunnelling, and without four-phonon scattering. It may be far off, and counts as no value. In our test in DFT, five real crystals with modes of up to 110i cm⁻¹ came out at 0.3 to 1.9 times their measured conductivities.", "Its harmonic spectrum, by frozen waves, leaves it unsettled whether any mode is imaginary. The lowest came out at 4i cm⁻¹ at q = (2/5, 0, 0)."]}, "run_times": {"this_property": ["Drawing of randomly displaced supercells: 2 s on 4 vCPUs (Intel Xeon).", "r²SCAN single point, 42 runs: from 12 s (150 atoms, 1 k-point) to 43 s (150 atoms, 6 k-points) on 16 vCPUs, summing to 15 min.", "r²SCAN single point, 10 runs: from 16 s (90 atoms, 1 k-point) to 26 s (120 atoms, 1 k-point) on 4 vCPUs (AMD EPYC), summing to 3.6 min.", "r²SCAN DFPT permittivity and Born charges with their ground state (30 atoms, 48 k-points, further k-points of its own for the field's response): 26 s on 16 vCPUs (AMD EPYC).", "phono3py, harmonic phonons, after a fit of force constants to given forces (30 atoms, 245 q-points): 89 s on 16 vCPUs (AMD EPYC).", "phono3py, phonon Boltzmann transport by relaxation times with three-phonon scattering, after a fit of force constants to given forces (30 atoms, 245 q-points): 5.2 min on 16 vCPUs (AMD EPYC).", "Together these used 6.1 vCPU-hours."]}}